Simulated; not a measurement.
{"formula": "Zn12InAl6", "space_group": "R-3m", "property": "relaxed structure and formation energy", "method": {"name": "r²SCAN", "program": "dft", "known_error": "On alloys and other crystals with few anions or none in our tests, it missed measured formation enthalpies by 0.05 eV per atom and volumes by 1.5% on average. Its competing phases and elements may have used any of our builds. Put on one zero, their energies agreed within 0.13 meV per atom in nine of ten, but about one magnetic run in fifty ended in another state."}, "notes": ["A learned potential took the relaxation's first steps, and DFT finished it. No distortion of lower symmetry was looked for, except any that an order of spins or orbitals brings, so the crystal may be unstable against one.", "The hull is built from a list of measured and predicted phases of these elements, in the same method. Most of those were relaxed by a learned potential and then loosely by DFT, which in a few left the potential's cell as it was.", "The states at the Fermi level are averaged over about 0.1 eV.", "A label such as Zn1 counts that element's sites, in the structure's order.", "The formation energy is relative to hcp Zn, tetragonal In and fcc Al.", "Our list of phases has no other structure of this formula, so none was compared."], "values": {"formation_energy_eV_per_atom": 0.106, "energy_above_hull_meV_per_atom": 107, "cohesive_energy_eV_per_atom": 2.08, "band_gap_eV": 0.0, "states_at_fermi_level_per_eV_per_atom": 0.35, "unenhanced_sommerfeld_coefficient_mJ_per_K2_per_mol_of_atoms": 0.81, "density_g_per_cm3": 5.46, "volume_Å3_per_atom": 16.99, "magnetic_order": "none", "dimensions_of_bonding": 3, "is_polar": false, "nearest_neighbours_Å": {"Zn–Zn": 2.5, "Zn–Al": 2.62, "Zn–In": 2.81}, "neighbours": {"Zn1": "5 Zn (1 at 2.50, 2 at 2.64 and 2 at 3.07 Å) and 4 Al (2 at 2.62 and 2 at 2.73 Å)", "Zn2": "4 Zn (2 at 2.64 and 2 at 2.78 Å), 4 Al (2 at 2.69, 1 at 2.72 and 1 at 2.77 Å) and 1 In at 2.81 Å", "In": "6 Zn at 2.81 Å", "Al": "8 Zn at 2.62 to 2.77 Å and 2 Al at 2.82 Å"}, "lowest_mixture_of_other_formulas": [{"formula": "Zn", "share_of_atoms": 0.605}, {"formula": "Al", "share_of_atoms": 0.316}, {"formula": "ZnIn2", "space_group": "Fm-3m", "share_of_atoms": 0.079, "formation_energy_eV_per_atom": -0.011, "structure_is_from": "Alexandria"}], "energy_above_that_mixture_meV_per_atom": 107}, "structure": {"cell": {"a": 11.415, "c": 8.579}, "sites": [["Zn", "18f", 0.3903, 0, 0], ["Zn", "18h", 0.0812, 0.9188, 0.7681], ["In", "3b", 0, 0, 0.5], ["Al", "18h", 0.1315, 0.8685, 0.063]], "relaxed_in": "r²SCAN", "before_relaxation": {"source": "a calculated one from the Alexandria database", "space_group": "R-3m", "cell": {"a": 11.616, "c": 8.622}, "sites": [["Zn", "18f", 0.39, 0, 0], ["Zn", "18h", 0.0815, 0.9185, 0.7701], ["In", "3b", 0, 0, 0.5], ["Al", "18h", 0.1314, 0.8686, 0.0617]]}}, "notes_on_the_results": {"notes": ["No lower state came from starting with parallel spins."]}, "run_times": {"relaxation_and_ground_state": ["The learned potential PET-MAD, first guess at the structure, which DFT may not use (19 atoms): 19 s on 4 vCPUs (AMD EPYC).", "r²SCAN single point, 2 runs (19 atoms): 12 s (100 k-points, light settings) and 17 s (28 k-points, spin-polarised) on 4 vCPUs (Intel Xeon).", "r²SCAN single point, 3 runs (19 atoms): from 3 s (100 k-points, spin-polarised, light settings) to 13 s (7×7×7 k-mesh) on 16 vCPUs, summing to 24 s.", "r²SCAN relaxation, 2 runs (19 atoms, 4 steps): 7 s (175 k-points) and 15 s (7×7×7 k-mesh) on 16 vCPUs (Intel Xeon).", "r²SCAN single point with band energies (19 atoms, 175 k-points, bands at 103 k-points): 17 s on 16 vCPUs (AMD EPYC).", "Together these used 20 vCPU-minutes."]}}